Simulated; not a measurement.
{"formula": "CaZnF4", "space_group": "I4_1/amd", "property": "spin–orbit splittings at the band edges", "method": {"name": "r²SCAN with spin–orbit coupling", "program": "dft", "known_error": "In our tests on 11 semiconductors with no atom heavier than tellurium, r²SCAN's split-off energies were typically 5% under the measured ones (in Carrier and Wei, arXiv:cond-mat/0403409), while its gaps are usually too narrow, and its spin splittings have had only one test against measurement (Sakano et al., arXiv:1205.3005)."}, "notes": ["The bands, and so the gap, were made self-consistent with spin–orbit coupling, with no atom moved.", "The crystal has an inversion, which with time reversal keeps every level twofold, so no band's spins are split.", "Coordinates of k are in the reciprocal axes of the conventional cell.", "The remaining notes are on the crystal's structure and ground state.", "The gap of a halide in r²SCAN is typically 25 to 35% too narrow, by our tests."], "structure": {"origin_choice": 2, "cell": {"a": 7.161, "c": 6.854}, "sites": [["Ca", "4a", 0, 0.75, 0.125], ["Zn", "4b", 0, 0.25, 0.375], ["F", "16h", 0, 0.0639, 0.1788]], "relaxed_in": "r²SCAN", "starting_structure": "a calculated one from the Alexandria database"}, "values": {"r²SCAN_gap_without_the_coupling_eV": 5.6, "r²SCAN_gap_with_the_coupling_eV": 5.58, "valence_top_at": "near k = (0, 0, 0.17)", "conduction_bottom_at": "Γ", "valence_spin_splitting_meV": 0, "valence_spin_splitting_coefficient_α_eV_Å": 0, "conduction_spin_splitting_meV": 0, "conduction_spin_splitting_coefficient_α_eV_Å": 0}, "ground_state": {"method": "r²SCAN", "program": "dft", "energy_above_hull_meV_per_atom": 79, "magnetic_order": "none"}, "notes_on_the_results": {"notes": ["Without the coupling, neither edge is a threefold level that lies clear of the other bands, so no split-off energy is given.", "The remaining notes are on the crystal's structure and ground state.", "Another structure of this formula, a measured one (COD 1529060) in space group I4_1/a, lies 66 meV per atom below the crystal."]}, "run_times": {"this_property": ["r²SCAN+SOC single point with band energies (12 atoms, 4×4×4 k-mesh, with a search for the band edges over many further k-points): 8 s on 16 vCPUs (AMD EPYC)."]}}